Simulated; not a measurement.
{"fragment": "CNH", "formula": "CHN", "face": "Mo₃Si(110)", "about": "Part of a network of reactions for the thermal atomic layer deposition of Mo3Si on itself. The slab was cut from the crystal at rev-vdW-DF2's lattice (a = 4.891 Å), and is 6.7 Å thick, with its lowest 44% of atoms held and Si outermost. In rev-vdW-DF2 it had the lowest surface energy of 15 endings of 5 low-index faces that aren't polar, each in its smallest cell, at chemical potentials midway between those of the film's equilibria with its two neighbouring solids. In rev-vdW-DF2's tests of this slab with Cl, CO and an adatom, a finer k-mesh than the energies' moved an energy of adsorption by up to 0.008 eV (0.5%), a wider cell (where the site was the same) by 0.005 eV (0.3%), and more held layers by 0.05 eV (3.1%), where the percentages are of those energies' mean size.", "method": "Plane-wave PAW DFT. rev-vdW-DF2 made the structures and vibrations, from starts that learned potentials proposed, and r²SCAN+rVV10, optB88-vdW and RPBE are single points on those structures. optB88-vdW is close kin to rev-vdW-DF2, so their agreement shows little, and RPBE has no dispersion, so it binds large fragments too weakly. A star marks what is adsorbed. Each fragment is alone in its cell on a clean face, where a film that grows is crowded and rough. Energies are electronic, with no zero-point energy unless they say so. The slab is Mo48Si24, with its lowest 32 atoms held, in a cell of 1.35 nm² by 22.5 Å, with a dipole correction. Its k-mesh is 2×2 shifted for structures and 3×3 shifted for energies, which are extrapolated from a Gaussian smearing of 0.2 eV. Each energy had a search for lower electronic states. rev-vdW-DF2's also tested for a magnet, and the other methods have spin only where it found one. Free molecules and solids were relaxed in rev-vdW-DF2 too, in cells and meshes of their own, and each method has one cutoff for them and the slab. Atoms count as bonded within 1.22 times the sum of their covalent radii plus 0.1 Å, and hollows of different stacking aren't told apart. Wavenumbers are with the slab held still, so by the reduced mass the stretch of a bond to one of its atoms is too low, by up to about half where that atom is much the lighter.", "search": "The learned potential PET-MAD relaxed 40 starts, which were made by docking it at random sites. It then tried 16 changes to the lowest. Another learned potential relaxed 96 more starts. DFT relaxed 5 of the proposed structures.", "known_errors": ["Against 9 binding energies of H, O and small molecules on Ru, Rh and Ir, derived from measurements, the mean absolute error was 0.33 eV (29% of the mean size) in rev-vdW-DF2, 0.49 (43%) in r²SCAN+rVV10, 0.33 (29%) in optB88-vdW and 0.29 (25%) in RPBE. In rev-vdW-DF2, all of them were too strong. RPBE's error is mostly that of NH₃ and two alkanes, which it binds too weakly or not at all. In rev-vdW-DF2, 7 differences between them of over 0.2 eV (0.61 on average) were 25% off, and 100% had the right sign. So rev-vdW-DF2 missed our pass mark (0.2 eV and 25%, with differences under 50% off and 85% right in sign). Trends between faces are barely tested. No measured case had a halogen, a precursor or a large ligand, or was on Mo or a compound.", "A random 75 early fragments were searched again, about three times as hard and from another seed. In rev-vdW-DF2 that found a state over 0.1 eV lower (3% of a mean formation energy) in 6 of them, by at most 0.8 eV. The larger ones among them had had about 50 to 65 starts on PET-MAD, where later ones have 112."], "formation_energy_eV": {"reaction": "CH4(g) + NH3(g) → CNH* + 3 H2(g)", "rev-vdW-DF2": 2.07, "r²SCAN+rVV10": 2.41, "optB88-vdW": 1.99, "RPBE": 2.52, "range": "0.53 eV, 24% of their mean size (0.42 eV without RPBE)", "signs": "agree"}, "in_rev-vdW-DF2": {"bonded": "C to 1 Mo", "bonds_to_the_slab_Å": {"C1–Mo(s)": [2.04]}, "own_bonds_Å": {"C1–N2": 1.2, "N2–H3": 1.01}, "bader_charge_e": -0.24, "bader_charges_e": {"C1": 0.62, "N2": -1.34, "H3": 0.48}, "work_function_eV": {"clean": 4.7, "with_it": 4.25}, "d_band_centre_of_the_bonded_atoms_when_clean_eV": -0.28, "largest_move_of_a_slab_atom_Å": 0.18, "wavenumbers_cm-1": "58 65 169 327 364 384 488 1910 3612", "poses_and_their_eV_above_it_on_the_structures_mesh": [["C to 1 Mo", 0.0], ["C to 2 Mo and 1 Si; N to 1 Mo and 1 Si", 0.02], ["C to 2 Mo and 1 Si; N to 1 Mo", 0.02]], "structure_Å": "C1 0.00 0.00 1.61; N2 0.10 0.02 2.80; H3 -0.42 0.22 3.65; Mo(s) 0.01 -0.01 -0.42"}, "run_times": ["a search for a fragment's poses with the learned potential PET-MAD (75 atoms): 149 s on 16 vCPUs (AMD EPYC).", "relaxations with a learned potential, and not DFT (75 atoms): 15 s on one shared H100.", "rev-vdW-DF2 relaxation of a slab, 6 runs (72 to 75 atoms): 31 to 274 s each on 16 vCPUs (AMD EPYC, Intel Xeon).", "rev-vdW-DF2 single point on a slab, with a search for lower electronic states, 4 runs (72 to 75 atoms): 19 to 326 s each on 16 vCPUs (AMD EPYC).", "r²SCAN+rVV10 single point on a slab, with a search for lower electronic states, 2 runs (72 to 75 atoms): 94 to 95 s each on 16 vCPUs (AMD EPYC).", "optB88-vdW single point on a slab, with a search for lower electronic states, 2 runs (72 to 75 atoms): 30 to 76 s each on 16 vCPUs (AMD EPYC).", "RPBE single point on a slab, with a search for lower electronic states, 2 runs (72 to 75 atoms): 32 to 39 s each on 16 vCPUs (AMD EPYC).", "rev-vdW-DF2 force constants of an adsorbate by finite differences in the DFT code (75 atoms): 996 s on 16 vCPUs (Intel Xeon)."]}